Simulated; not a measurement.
{"formula": "Rb3SnSb3", "space_group": "Cm", "property": "plasma frequency and Fermi velocity", "method": {"name": "r²SCAN+rVV10", "program": "The DFT code and BoltzTraP2 26.3.1", "known_error": "In our tests on 28 metals, its plasma frequencies missed the measured ones by 13% in the median and were mostly too high, most of all in the magnets Fe and FeSn, at 1.7 and 2.6 times the measured."}, "caution": "Some of these results are doubtful; see the notes after them.", "structure": {"cell": {"a": 18.232, "b": 4.339, "c": 7.199, "beta": 96.71}, "sites": [["Rb", "2a", 0, 0, 0], ["Rb", "2a", 0.2894, 0, 0.7418], ["Rb", "2a", 0.586, 0, 0.4981], ["Sn", "2a", 0.2065, 0, 0.2512], ["Sb", "2a", 0.3666, 0, 0.2415], ["Sb", "2a", 0.6678, 0, -0.0041], ["Sb", "2a", 0.918, 0, 0.4863]], "relaxed_in": "r²SCAN+rVV10", "starting_structure": "a calculated one, made by putting other elements into a structure from the Materials Project or the Crystallography Open Database and relaxing it with the learned potential PET-OMat"}, "values": {"plasma_frequency_eV": null, "rms_fermi_velocity_1e5_m_per_s": null, "resistivity_times_mean_free_path_1e-16_ohm_m2": null}, "ground_state": {"method": "r²SCAN+rVV10", "program": "dft", "energy_above_hull_meV_per_atom": 19, "magnetic_order": "none"}, "notes_on_the_results": {"notes": ["BoltzTraP2 interpolated the bands from 1602 irreducible k-points. The sums over the Fermi surface are at 300 K, without spin–orbit coupling. The plasma frequency is Drude's, unscreened. All electrons are taken to have one mean free path λ, which isn't calculated. Correlations that make electrons heavier are left out. The figures below failed a check, so they are only a guide, and aren't given as values.", "The plasma frequency is 0.22 eV at 13° from a, 0.21 along b and 0.14 at 13° from the normal to the ab plane, with a root mean square of 0.19. The root-mean-square velocity is 2.42 × 10⁵ m/s. On their own k-mesh, these sums have 0.010 states per eV and atom at the Fermi level.", "The resistivity times λ is 2600 × 10⁻¹⁶ Ω m² at 12° from a, 3100 along b and 6000 at 12° from the normal to the ab plane, with a harmonic mean of 3500. A product of over 999 isn't given as a value, since it is only rough, and the k-mesh's noise can make it far too low.", "With under 0.02 states per eV and atom at the Fermi level the sums are unsure, since the k-meshes may miss or misjudge such small pockets of carriers. The valence and conduction bands overlap by next to nothing, if at all, so the number of carriers depends strongly on the temperature.", "A plasma frequency under 0.2 eV may be mostly the k-mesh's noise.", "The remaining notes are on the crystal's structure and ground state.", "The ground state's bands, in r²SCAN+rVV10, touch or overlap only slightly, and that functional can close a real gap."]}, "run_times": {"this_property": ["r²SCAN+rVV10 single point with band energies, 7 runs (7 atoms, 120 k-points): from 8 s (bands at 82 k-points) to 80 s (bands at 1,602 k-points) on 16 vCPUs, summing to 3.1 min.", "BoltzTraP2, band interpolation and Boltzmann transport, 4 runs (7 atoms, 2 bands): from 2 s (82 irreducible k-points) to 11 s (1,602 irreducible k-points) on 4 vCPUs (Intel Xeon), summing to 18 s.", "Together these used 51 vCPU-minutes."]}}